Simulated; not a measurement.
{"formula": "Gd2GaSbO7", "space_group": "Imma", "property": "magnetic ground state among collinear orders", "method": {"name": "r²SCAN", "program": "dft", "known_error": "On compounds whose moments are Gd's in our tests, it told rightly whether a magnet has a net moment or is an antiferromagnet in 74 of 88, and gave a net moment to 14 of the 68 antiferromagnets. Its competing phases and elements may have used any of our builds. Put on one zero, their energies agreed within 0.13 meV per atom in nine of ten, but about one magnetic run in fifty ended in another state."}, "notes": ["The moments are spins alone, and a site's is that within a sphere whose radius is about 0.4 of its atom's shortest bond.", "A label such as Gd1 counts that element's sites, in the structure's order.", "The values with spin–orbit coupling rest on a further run, with no atom moved and the spins started along c. All the others leave it out.", "The gap in r²SCAN is typically 20 to 30% too narrow, by our tests."], "caution": "Some of these results are doubtful; see the notes after them.", "structure": {"cell": {"a": 7.212, "b": 7.331, "c": 10.262}, "sites": [["Gd", "4a", 0, 0, 0], ["Gd", "4c", 0.25, 0.25, 0.25], ["Ga", "4d", 0.25, 0.25, 0.75], ["Sb", "4b", 0, 0, 0.5], ["O", "4e", 0, 0.25, 0.1261], ["O", "4e", 0, 0.25, 0.4213], ["O", "4e", 0, 0.25, 0.8313], ["O", "16j", 0.2026, 0.0408, 0.6254]], "relaxed_in": "r²SCAN", "starting_structure": "a calculated one from the Materials Project"}, "values": {"magnetic_order": "antiferromagnetic", "kind_of_order_is_decided_in_this_method": true, "net_moment_μB_per_formula_unit": 0.0, "site_moments_μB": {"Gd1": [6.84, -6.84], "Gd2": [6.82, -6.82]}, "with_spin_orbit": {"sizes_of_spin_moments_μB": {"Gd": 6.8}}, "without_it_on_the_same_k_points": {"sizes_of_spin_moments_μB": {"Gd": 6.83}}, "list_of_orders": [{"order": "the ground state's order (spins opposed in all of the Gd2–Gd2 pairs at 3.61 Å, half of the Gd1–Gd2 pairs at 3.63 Å, all of the Gd1–Gd1 pairs at 3.67 Å and all at 6.27 Å)", "energy_meV_per_magnetic_atom": -3.2}, {"order": "spins opposed in all of the Gd2–Gd2 pairs at 3.61 Å, half of the Gd1–Gd2 pairs at 3.63 Å, all of the Gd1–Gd1 pairs at 3.67 Å and none at 6.27 Å", "energy_meV_per_magnetic_atom": -3.1}, {"order": "spins opposed in half of the Gd2–Gd2 pairs at 3.61 Å, 3/4 of the Gd1–Gd2 pairs at 3.63 Å, half of the Gd1–Gd1 pairs at 3.67 Å and half at 6.27 Å", "energy_meV_per_magnetic_atom": -3.1}, {"order": "parallel spins", "energy_meV_per_magnetic_atom": 0}]}, "ground_state": {"method": "r²SCAN", "program": "dft", "energy_above_hull_meV_per_atom": 1}, "notes_on_the_results": {"notes": ["By their coarse meshes of k-points, the list's energies can be several meV off.", "Spins are opposed in all of the Gd2–Gd2 pairs at 3.61 Å and in half of the Gd1–Gd2 pairs at 3.63 Å. The spins form alternating (110) layers, 2.6 Å apart.", "This is the lowest state found from 11 collinear starts. The list's distances and energies, per Gd, are from rougher runs with fewer k-points, on the structure relaxed from parallel spins. With the full k-points, and relaxed only where that promised a gain, this state lies 3.1 meV per Gd below parallel spins. Relaxing this order promised next to no gain, so its structure is the one to which the parallel start relaxed. The list leaves out further states, from −3.1 up."]}}